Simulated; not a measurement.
{"formula": "La3AuGe3", "space_group": "Imm2", "property": "Bader charges", "method": {"name": "r²SCAN, with Bader's analysis of the density", "program": "our DFT code", "known_error": "In our tests on over 100 crystals, our DFT code's and VASP's mean charges of an element differed by 0.01 e in the median, and by about 0.3 e at most, in perchlorates, where our DFT code's match a calculation with all the electrons."}, "notes": ["Sites are numbered by element in the order of the structure's list, and are given only where an element's atoms differ by 0.05 e or more.", "A Bader charge is not an oxidation state: in a salt it's usually smaller, and in an alloy it also counts how the atoms share the space.", "Our own script averages the atoms' charges, and gives any maximum of the density on a bond between two like atoms of a non-metal or metalloid to those atoms.", "Electrons between the atoms, as in an electride, count as an atom's unless the density has a maximum there.", "The values leave out spin–orbit coupling."], "caution": "The crystal's structure or ground state is in some doubt; see the notes after the results.", "structure": {"cell": {"a": 4.277, "b": 4.449, "c": 19.156}, "sites": [["La", "2a", 0, 0, 0], ["La", "2a", 0, 0, 0.368], ["La", "2b", 0, 0.5, 0.6813], ["Au", "2b", 0, 0.5, 0.2494], ["Ge", "2a", 0, 0, 0.5385], ["Ge", "2a", 0, 0, 0.8278], ["Ge", "2b", 0, 0.5, 0.1187]], "relaxed_in": "r²SCAN", "starting_structure": "a calculated one from the Alexandria database"}, "values": {"mean_charges_e": {"La": 1.41, "Au": -1.2, "Ge": -1.01}, "charges_of_unlike_sites_e": {"La1": 1.28, "La2": 1.37, "La3": 1.57, "Ge1": -1.19, "Ge2": -1.09, "Ge3": -0.74}, "mean_basin_volumes_Å3": {"La": 24.8, "Au": 27.1, "Ge": 26.9}}, "ground_state": {"method": "r²SCAN", "program": "our DFT code", "energy_above_hull_meV_per_atom": 46, "magnetic_order": "antiferromagnetic"}, "notes_on_the_results": {"notes": ["The remaining notes are on the crystal's structure and ground state.", "Only some starts reach its moments, and DFT often gives such a metal moments that the real one lacks, so this one's may not be real."]}, "run_times": {"this_property": ["Our DFT code, r²SCAN single point with Bader charges (14 atoms, 256 k-points, spin-polarised): 1.9 min on 16 vCPUs (AMD EPYC)."]}}